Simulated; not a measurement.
{"formula": "NiMn2O6", "space_group": "P-31m", "property": "orbital make-up of the electronic states", "method": {"name": "r²SCAN+U (U = 2.4 eV on Ni and 1.7 eV on Mn), with Löwdin's projections of the states", "program": "our DFT code", "known_error": "In our tests on eleven compounds of Cr to Ni, VASP's U, which acts on other orbitals than our DFT code's, gave the d states 1 to 9 points more of the valence edge, in one made the lowest empty state another band's, and moved the d states' centre up by up to 0.4 eV and the anion's p down by up to 0.6 in the five where those were compared, while another choice of orbitals often changes a share by 10 to 60% of itself."}, "notes": ["Our DFT code projects the states on free atoms' orbitals, made orthogonal by Löwdin's method, and our own script averages over energy, so counts and shares are approximate.", "A shell's centre is the mean energy of the middle 80% of its filled states, over all its element's atoms, and its marks are the means around their 10% and 90% points. Its count includes its share of the bonds, so a formally empty shell has one too.", "What a shell has below the lowest energy that is counted, as in the 2s bands of N, O and F, is left out, so its count can be short.", "Energies are from the Fermi level, and states are counted down to −12 eV. A shell may have gaps between its marks, so its centre is a mean and needn't be a level. Weight in a distant band can pull a mark far out, and the centre too.", "The U lowers the filled states of the shell that it acts on and raises the empty ones, so these figures depend on its size.", "Densities of states are of both spins, and are converged to about 5%, except beside narrow peaks and in dips. Those at the Fermi level are averaged over about 0.1 eV, so beside a steep edge they take in its tail.", "The rest of the states lies in shells that aren't named, such as most elements' outer s, or in no orbital, as between the atoms. Most metals' empty p shells aren't projected on, so their neighbours' counts and shares take in part of that weight.", "The remaining notes are on the crystal's structure and ground state.", "r²SCAN+U can choose the wrong magnetic order, or give one to a crystal that really has none."], "caution": "The crystal's structure or ground state is in some doubt; see the notes after the results.", "structure": {"cell": {"a": 4.875, "c": 4.136}, "sites": [["Ni", "1a", 0, 0, 0], ["Mn", "2d", "1/3", "2/3", 0.5], ["O", "6k", 0.3525, 0, 0.257]], "relaxed_in": "r²SCAN+U (U = 2.4 eV on Ni and 1.7 eV on Mn)", "starting_structure": "a calculated one from the Open Quantum Materials Database"}, "values": {"filled_shells": {"Ni 3d": {"electrons_per_atom": 8.1, "centre_eV": -2.95, "lower_mark_eV": -5.9, "upper_mark_eV": -1.1}, "Mn 3d": {"electrons_per_atom": 4.7, "centre_eV": -4.45, "lower_mark_eV": -6.5, "upper_mark_eV": -1.8}, "O 2p": {"electrons_per_atom": 4.8, "centre_eV": -3.5, "lower_mark_eV": -6.1, "upper_mark_eV": -1.1}}, "states_at_the_fermi_level_per_eV_per_atom": 0.27, "mean_states_per_eV_per_atom_in_ranges_from_the_fermi_level": {"−1.5 to 0 eV": 0.56, "−0.3 to 0 eV": 0.24, "0 to 0.3 eV": 0.44, "0 to 1.5 eV": 0.15}, "shares_at_the_fermi_level_percent": {"O 2p": 81, "Mn 3d": 11, "Ni 3d": 5, "the rest": 2}, "states_at_the_fermi_level_per_eV_per_atom_of_its_element": {"Ni 3d": 0.12, "Mn 3d": 0.13, "O 2p": 0.32}}, "ground_state": {"method": "r²SCAN+U", "program": "our DFT code", "energy_above_hull_meV_per_atom": 139, "magnetic_order": "ferrimagnetic"}, "notes_on_the_results": {"notes": ["Within 1.5 eV of the Fermi level the density of states, per eV and atom and averaged over about 0.1 eV, is highest (0.97) at −0.95 eV. It stays above half of that from −1.88 to −0.68 eV, which reaches beyond those 1.5 eV. Within 1.5 eV of the Fermi level it is lowest (0.000) at +1.30 eV.", "The remaining notes are on the crystal's structure and ground state.", "Another structure of this formula, one from the Materials Project in space group Cmce, lies 8 meV per atom below the crystal.", "The Ni and Mn ions lie on a symmetry axis and, by a rough count from the net moment, may have their d level partly filled, and no run started from a Jahn–Teller distortion that alternates from ion to ion. So r²SCAN+U could have missed a gap that needs such a distortion, or an order of the orbitals or charges.", "The electrons with a U may settle in several states, and this is the lowest that a search found in this cell.", "The crystal comes out as a metal with its U, which suits insulators: a U favours moments, and an order of charges or orbitals that would open a gap can be missed."]}, "run_times": {"this_property": ["Our DFT code, r²SCAN+U single point with density of states (9 atoms, 9×9×9 k-mesh, 16×16×16 k-mesh for the density of states, spin-polarised): 30 s on 16 vCPUs (AMD EPYC)."]}}